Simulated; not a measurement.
{"material": "amorphous SiO₂/largely crystalline HfO₂ with an oxide layer of 50% Dy and 50% P", "family": "dipole layers between amorphous silica and largely crystalline hafnia", "design": {"dopant": "Dy", "codopant": "P", "share": 50}, "added_cations_1e14_per_cm2": {"Dy": 3.63, "P": 3.63}, "method": "Learned potentials made this structure. NEP89 quenched the two films, and PET-MAD relaxed them, and then, with every mass set to 25 u, melted the middle of the stack at 5000 K, held it at 3200 K for 4.5 ps, cooled it to 1400 K in 9 ps and then to 100 K, and relaxed it. r²SCAN in our DFT code at 500 eV (PAW, Γ point, dipole correction) then relaxed it for up to 12 steps, towards 0.12 eV/Å. Atoms tagged 0 stayed where the potentials put them, and those tagged 2 moved as one body. The undoped stacks' and crystalline oxides' values were calculated beforehand in our DFT code, with the same PAW files. A threshold shift is the vacuum step of a blank, which is the same stack with a layer of HfO₂, less this stack's. The learned potential is poor for open 4f shells, so it melted Y in place of Dy, and only the DFT relaxation tells the two apart. There Dy is trivalent, with its 4f electrons held in the core, so their levels are left out of the gap. In trials with P alone, no chain of bonds joined the silica to the hafnia in 3 of 16 cells. The shift of such a cell is that of two separate faces with the oxide between them, and not of a bonded gate stack.", "check_against_measurements": "This method missed its check: for six elements, differences between mean shifts were 0.32 V off, where 0.25 was allowed and predicting no change gives 0.44. That supports a large change's direction, and not its size. The other quantities are unchecked. Measured with Dy alone, in other stacks: about −0.25 V from a 1 nm cap, of which an unknown share reached the interface (Van Elshocht et al., Journal of Vacuum Science and Technology B 27, 209, 2009). No measured shift was compared for P.", "limits": "There is no silicon channel, gate metal or fixed charge, and the layer was put at the interface by hand. The potentials have no explicit long-range electrostatics. PET-MAD's energies favour large dipoles more than r²SCAN's do, so it probably exaggerates differences between layers. The slab's free faces can set its gap. The melt's height is fixed by an assumed volume for each oxide, which the added thickness mostly repeats.", "note": "This is one small glass. Its step scatters from glass to glass by 0.6 to 1.2 V, depending on the layer, so only the mean of many is a prediction. A state's shares are as our DFT code divides it among the atoms, and another division would give other shares.", "caution": "Some of these results are doubtful; see the notes after them.", "zero_of_the_shifts": "The blank only adds HfO₂ to HfO₂, which should shift nothing, yet its vacuum step lies 0.26 ± 0.05 V from that of the stack with no layer, for an unknown cause. So the zero of these shifts is unsure by about that much, and those from the blank were mostly more negative than the measured ones. This layer's mean shift is negative from the blank and positive from the stack with no layer, so the calculation doesn't show which way it moves a threshold.", "threshold_shift_of_all_cells_V": {"mean": -0.204, "standard_error": 0.08, "cells": 128, "mean_from_the_stack_with_no_layer": 0.061}, "r2SCAN": {"vacuum_step_hafnia_less_silica_eV": -0.927, "slab_gap_eV": 4.238, "highest_filled_state_shares": {"Si": 0.0, "O": 0.96, "Hf": 0.04, "P": 0.0, "Dy": 0.0}, "lowest_empty_state_shares": {"Si": 0.0, "O": 0.42, "Hf": 0.57, "P": 0.0, "Dy": 0.01}, "threshold_shift_V": 0.306, "largest_force_left_eV_per_angstrom": 0.084, "dopants": {"Dy": {"effective_coordination_number": 5.04, "oxygen_bond_angstrom": 2.254, "share_of_its_oxygens_on_Si": 0.11, "share_of_its_oxygens_on_Hf": 0.74}, "P": {"effective_coordination_number": 3.96, "oxygen_bond_angstrom": 1.534, "share_of_its_oxygens_on_Si": 0.25, "share_of_its_oxygens_on_Hf": 0.56}}, "Si_O_Si_bridges": 44, "oxygens_on_one_Si": 8, "O_O_bonds": 0}, "structure_from_the_learned_potentials": {"cell_angstrom": [10.5, 10.5, 30.0], "elements": "Si O O Si Si O O O O Si O O O Si O Si O Si O O O O Si O Si Si Si Si O O Si O O O Si Si Si Si O O O O Si O O O Si O O O O O O O O Si O O O O O O O O O Si O Si O Si O Si O O O Hf O O Hf O Hf Hf Hf O O Hf Hf O Hf O O O Hf O Hf O O O O O Hf Hf O O Hf O Hf O O O O O O Hf Hf O O Hf O O O O O Hf O Hf O O O Hf O Hf O O O Hf Hf O O Hf O O O O O O P Dy O O O P Dy Dy O O O O O O Dy P O O P O O O", "tags": "011110101110101011011100011100110011010010000101001111111101111000100001212211212121211222211211112122212211112111122122121122222212211212112121111111111111111111111111", "positions_angstrom": [[6.169, 8.598, 8.567], [9.165, 1.688, 13.917], [9.916, 3.218, 9.712], [9.461, 10.178, 10.937], [7.991, 2.621, 14.595], [3.147, 6.063, 6.808], [7.899, 7.876, 16.447], [7.966, 6.501, 6.065], [5.349, 8.153, 9.868], [7.765, 8.211, 12.906], [8.132, 2.514, 16.244], [3.481, 0.656, 8.228], [6.459, 5.106, 12.684], [1.668, 5.991, 7.498], [6.345, 7.908, 12.258], [1.436, 3.488, 6.199], [1.8, 9.35, 13.492], [10.492, 1.583, 13.008], [7.749, 8.847, 8.758], [1.728, 7.502, 11.546], [5.041, 1.249, 10.233], [10.471, 0.314, 12.008], [9.06, 3.06, 6.545], [9.16, 4.525, 7.189], [2.323, 1.757, 8.415], [10.222, 3.979, 11.096], [4.943, 4.95, 12.179], [0.973, 6.613, 10.422], [2.502, 4.258, 5.186], [5.231, 5.897, 5.408], [9.139, 8.033, 9.346], [8.864, 4.664, 11.657], [0.892, 1.212, 8.937], [1.892, 6.64, 8.978], [5.021, 7.82, 11.385], [3.277, 5.69, 14.644], [6.396, 6.218, 6.552], [2.592, 8.144, 12.732], [6.425, 4.864, 7.489], [9.197, 1.808, 7.578], [7.86, 10.376, 16.3], [5.918, 7.503, 7.408], [6.14, 3.351, 6.912], [2.119, 2.193, 6.863], [5.834, 2.175, 7.982], [2.911, 2.693, 9.643], [3.899, 4.96, 5.835], [3.911, 8.786, 12.053], [10.445, 3.09, 5.604], [4.702, 3.563, 6.163], [9.914, 7.133, 10.538], [3.534, 1.91, 12.28], [0.906, 5.062, 10.878], [0.269, 2.947, 12.22], [4.442, 6.312, 11.488], [4.016, 2.38, 10.841], [3.99, 4.646, 13.527], [8.861, 0.934, 10.098], [7.493, 2.953, 6.03], [4.832, 3.778, 11.104], [8.442, 6.763, 13.216], [10.069, 9.341, 9.662], [2.01, 5.122, 15.415], [9.209, 6.753, 8.396], [0.376, 6.528, 6.578], [5.028, 0.92, 8.646], [8.498, 9.184, 11.81], [9.854, 1.72, 9.06], [5.696, 10.062, 8.146], [9.309, 6.097, 6.948], [1.32, 4.409, 7.559], [8.051, 5.184, 12.954], [7.414, 10.127, 22.996], [5.132, 1.318, 17.039], [2.16, 2.392, 24.762], [5.664, 3.763, 23.287], [0.999, 10.083, 15.731], [2.97, 7.066, 13.875], [3.916, 6.347, 24.39], [2.149, 9.004, 21.179], [2.164, 3.762, 23.289], [4.414, 9.779, 17.724], [9.163, 9.014, 23.289], [6.02, 0.98, 21.064], [5.667, 5.202, 24.813], [7.298, 2.554, 20.601], [0.393, 9.661, 20.363], [7.412, 7.602, 22.805], [0.416, 6.348, 24.39], [0.411, 7.6, 22.805], [9.164, 7.643, 24.762], [5.711, 8.716, 21.193], [3.397, 2.399, 17.573], [5.666, 10.452, 24.812], [3.852, 4.564, 20.066], [3.33, 0.298, 14.914], [1.652, 2.602, 16.526], [0.201, 7.546, 20.05], [2.161, 7.642, 24.764], [1.09, 6.336, 18.157], [2.163, 9.012, 23.291], [7.416, 6.348, 24.389], [3.909, 7.6, 22.806], [2.28, 3.932, 18.621], [0.414, 1.099, 24.387], [0.414, 10.126, 22.999], [0.469, 3.095, 20.292], [9.093, 3.334, 21.107], [5.716, 3.82, 21.12], [5.68, 9.099, 16.07], [0.41, 2.35, 22.803], [8.128, 5.554, 19.032], [9.127, 9.561, 21.229], [8.281, 4.26, 17.581], [7.269, 9.765, 20.33], [9.164, 10.452, 24.813], [3.907, 2.35, 22.803], [7.031, 1.211, 17.634], [0.416, 4.878, 23.0], [2.165, 10.451, 24.813], [2.309, 3.576, 21.172], [5.661, 2.393, 24.758], [4.933, 6.25, 20.45], [3.868, 8.065, 20.429], [2.167, 5.2, 24.814], [3.914, 1.099, 24.388], [9.161, 2.393, 24.758], [3.914, 4.877, 22.999], [5.662, 7.643, 24.761], [9.164, 3.764, 23.287], [9.693, 5.346, 16.708], [7.415, 1.1, 24.386], [3.913, 10.126, 22.999], [3.953, 10.151, 19.834], [6.965, 3.024, 18.643], [5.663, 9.014, 23.288], [4.104, 1.208, 20.952], [7.41, 2.352, 22.802], [8.109, 0.977, 19.476], [0.99, 4.484, 17.052], [9.165, 5.202, 24.813], [6.247, 10.039, 18.547], [7.415, 4.879, 22.997], [3.885, 8.049, 18.445], [2.728, 0.524, 17.725], [0.266, 5.127, 20.185], [5.078, 4.86, 16.654], [0.517, 0.868, 17.517], [1.301, 1.279, 13.935], [2.472, 6.315, 20.29], [4.392, 3.575, 16.057], [1.042, 6.325, 19.708], [9.286, 7.414, 18.07], [7.038, 6.404, 20.747], [10.12, 3.167, 18.296], [0.859, 1.126, 19.897], [6.574, 4.879, 16.491], [4.646, 4.899, 18.108], [7.784, 8.032, 19.553], [8.365, 4.178, 14.187], [4.418, 2.135, 14.18], [1.884, 10.472, 14.581], [6.523, 2.197, 14.127], [4.144, 2.487, 19.49], [7.191, 9.06, 15.831], [4.468, 6.007, 15.776], [10.323, 9.51, 18.458], [7.504, 9.042, 14.276]]}, "structure_after_r2SCAN": {"cell_angstrom": [10.5, 10.5, 30.0], "elements": "Si O O Si Si O O O O Si O O O Si O Si O Si O O O O Si O Si Si Si Si O O Si O O O Si Si Si Si O O O O Si O O O Si O O O O O O O O Si O O O O O O O O O Si O Si O Si O Si O O O Hf O O Hf O Hf Hf Hf O O Hf Hf O Hf O O O Hf O Hf O O O O O Hf Hf O O Hf O Hf O O O O O O Hf Hf O O Hf O O O O O Hf O Hf O O O Hf O Hf O O O Hf Hf O O Hf O O O O O O P Dy O O O P Dy Dy O O O O O O Dy P O O P O O O", "tags": "011110101110101011011100011100110011010010000101001111111101111000100001212211212121211222211211112122212211112111122122121122222212211212112121111111111111111111111111", "positions_angstrom": [[6.169, 8.598, 8.567], [9.262, 1.676, 13.787], [9.938, 3.231, 9.65], [9.507, 10.159, 10.868], [8.113, 2.618, 14.477], [3.147, 6.063, 6.808], [8.225, 7.872, 16.341], [7.966, 6.501, 6.065], [5.422, 8.159, 9.899], [7.854, 8.21, 12.844], [8.314, 2.519, 16.114], [3.481, 0.656, 8.228], [6.554, 5.082, 12.562], [1.668, 5.991, 7.498], [6.349, 7.985, 12.364], [1.436, 3.488, 6.199], [1.815, 9.298, 13.456], [10.596, 1.538, 12.905], [7.749, 8.847, 8.758], [1.768, 7.455, 11.554], [5.05, 1.252, 10.226], [10.55, 0.245, 11.931], [9.06, 3.06, 6.545], [9.16, 4.525, 7.189], [2.323, 1.757, 8.415], [10.298, 3.956, 11.036], [5.031, 4.945, 12.093], [0.998, 6.612, 10.414], [2.502, 4.258, 5.186], [5.231, 5.897, 5.408], [9.147, 8.045, 9.326], [8.944, 4.637, 11.585], [0.892, 1.212, 8.937], [1.892, 6.64, 8.978], [5.079, 7.851, 11.415], [3.461, 5.687, 14.573], [6.396, 6.218, 6.552], [2.646, 8.123, 12.706], [6.425, 4.864, 7.489], [9.197, 1.808, 7.578], [8.187, 10.377, 16.236], [5.918, 7.503, 7.408], [6.14, 3.351, 6.912], [2.119, 2.193, 6.863], [5.834, 2.175, 7.982], [2.92, 2.7, 9.627], [3.899, 4.96, 5.835], [3.926, 8.811, 12.003], [10.445, 3.09, 5.604], [4.702, 3.563, 6.163], [9.959, 7.165, 10.516], [3.608, 1.975, 12.272], [0.956, 5.057, 10.841], [0.384, 2.889, 12.102], [4.527, 6.336, 11.472], [4.044, 2.409, 10.812], [4.123, 4.633, 13.454], [8.875, 0.941, 10.103], [7.493, 2.953, 6.03], [4.871, 3.81, 10.985], [8.506, 6.75, 13.111], [10.094, 9.355, 9.565], [2.223, 5.091, 15.352], [9.209, 6.753, 8.396], [0.376, 6.528, 6.578], [5.028, 0.92, 8.646], [8.519, 9.137, 11.666], [9.854, 1.72, 9.06], [5.696, 10.062, 8.146], [9.309, 6.097, 6.948], [1.32, 4.409, 7.559], [8.133, 5.173, 12.865], [7.782, 10.078, 22.86], [5.379, 1.272, 16.888], [2.528, 2.343, 24.626], [6.032, 3.714, 23.15], [1.124, 10.089, 15.682], [3.113, 7.075, 13.843], [4.284, 6.298, 24.253], [2.515, 8.98, 21.047], [2.532, 3.713, 23.153], [4.702, 9.739, 17.615], [9.531, 8.965, 23.153], [6.379, 0.94, 20.936], [6.034, 5.153, 24.677], [7.658, 2.517, 20.471], [0.744, 9.616, 20.242], [7.78, 7.553, 22.669], [0.784, 6.3, 24.253], [0.779, 7.552, 22.669], [9.532, 7.594, 24.626], [6.084, 8.659, 21.048], [3.655, 2.329, 17.483], [6.033, 10.403, 24.676], [4.198, 4.517, 19.961], [3.443, 0.234, 14.779], [1.944, 2.553, 16.404], [0.561, 7.512, 19.93], [2.529, 7.593, 24.628], [1.419, 6.284, 18.036], [2.531, 8.964, 23.154], [7.783, 6.299, 24.252], [4.276, 7.552, 22.67], [2.522, 3.822, 18.554], [0.782, 1.05, 24.251], [0.782, 10.077, 22.863], [0.828, 3.062, 20.163], [9.452, 3.295, 20.981], [6.069, 3.778, 20.988], [6.005, 9.1, 15.969], [0.778, 2.301, 22.667], [8.469, 5.53, 18.92], [9.478, 9.524, 21.091], [8.535, 4.259, 17.451], [7.624, 9.734, 20.167], [9.532, 10.403, 24.676], [4.275, 2.301, 22.667], [7.284, 1.21, 17.511], [0.783, 4.829, 22.864], [2.532, 10.402, 24.677], [2.66, 3.532, 21.058], [6.029, 2.344, 24.622], [5.282, 6.204, 20.329], [4.226, 8.016, 20.299], [2.534, 5.151, 24.678], [4.282, 1.05, 24.251], [9.529, 2.344, 24.622], [4.282, 4.828, 22.863], [6.029, 7.594, 24.625], [9.532, 3.715, 23.151], [9.968, 5.324, 16.592], [7.782, 1.051, 24.249], [4.281, 10.077, 22.863], [4.31, 10.106, 19.709], [7.252, 3.01, 18.532], [6.031, 8.965, 23.152], [4.468, 1.154, 20.834], [7.777, 2.304, 22.666], [8.448, 0.96, 19.313], [1.243, 4.418, 16.977], [9.533, 5.153, 24.676], [6.543, 10.032, 18.428], [7.783, 4.83, 22.861], [4.222, 7.992, 18.321], [2.989, 0.465, 17.636], [0.608, 5.091, 20.064], [5.305, 4.869, 16.553], [0.74, 0.858, 17.458], [1.392, 1.238, 13.845], [2.815, 6.275, 20.162], [4.652, 3.565, 15.978], [1.384, 6.285, 19.585], [9.63, 7.377, 17.937], [7.38, 6.395, 20.624], [10.382, 3.125, 18.154], [1.171, 1.091, 19.76], [6.804, 4.917, 16.416], [4.855, 4.916, 18.003], [8.124, 8.006, 19.397], [8.465, 4.183, 14.101], [4.543, 2.102, 14.156], [1.978, 10.444, 14.505], [6.644, 2.185, 14.026], [4.478, 2.439, 19.374], [7.519, 9.067, 15.753], [4.688, 6.001, 15.664], [10.64, 9.456, 18.356], [7.821, 9.09, 14.2]]}, "notes_on_the_results": {"known_limit": "Where our DFT code holds a lanthanide's 4f shell in the core, it uses pslibrary's PAW files with an added f projector. That projector was set by agreement with VASP, so a repeat in VASP isn't wholly independent. "}, "run_times": ["melt and quench of 2 cells with the learned potential PET-MAD, 64 runs (168 atoms): 2,572 to 6,268 s each on 4 vCPUs (AMD EPYC, Intel Xeon).", "r²SCAN relaxation in our DFT code, 128 runs (168 atoms): 143 to 1,090 s each on 16 vCPUs (AMD EPYC, Intel Xeon).", "HSE06 single point in our DFT code, 4 runs (168 atoms): 658 to 1,428 s each on 16 vCPUs (AMD EPYC, Intel Xeon)."]}